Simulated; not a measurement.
{"formula": "Zr4GeSb", "space_group": "P4/mcc", "property": "optical response and colour of a metal", "method": {"name": "r²SCAN", "program": "dft", "known_error": "In our tests on 21 metals, its reflectance near 633 nm missed the measured one by 4 percentage points in the median, but by 19 to 28 in copper, TiN and AuAl₂, and in an earlier test by 38 in VN."}, "notes": ["The spectrum is that of independent particles, without local fields or spin–orbit coupling. The free electrons' damping isn't calculated, but taken as 0.1 eV. The transitions between bands are smeared by 0.1 eV, and their lifetimes, which would smooth peaks and dips, are left out.", "A reflectance is a flat surface's at normal incidence, and the colour is that of its mirror reflection in daylight. They and ε are means over polarisations. The film is free-standing and has that mean ε, and the sunlight is AM1.5G. The sphere is far smaller than the wavelength, and a value for a range is a mean over photon energy.", "The lowest plasmon is taken as the first energy at which ε₁ rises through zero with an ε₂ under 2, or under 5 if that zero is sharp. The strongest peak of energy loss can lie far higher. Over 8 eV ε₁ often grazes zero, so the plasmon can be many eV wide, and another zero could have counted. Its energy hasn't been tested against measurement."], "values": {"unscreened_plasma_energy_of_free_electrons_eV": 3.26, "least_unscreened_plasma_energy_over_polarisations_eV": 1.95, "polarisation_of_plasmon_and_onset": "along c", "lowest_plasmon_eV": 16.9, "interband_onset_eV": null, "reflectance_percent": {"450 nm": 46, "550 nm": 50, "633 nm": 53, "650 nm": 53}, "permittivity_at_633_nm": {"ε1": 2.1, "ε2": 20}, "interband_ε2": {"0.5 eV": 51, "0.75 eV": 37, "1 eV": 33, "1.25 eV": 27, "1.5 eV": 23, "2 eV": 20, "3 eV": 14, "5 eV": 10}, "colour_CIELAB": {"L*": 76, "a*": 1, "b*": 4, "C*": 4}, "sunlight_absorbed_by_an_opaque_piece_percent": 45, "daylight_through_a_10_nm_film_percent": 25, "width_of_hyperbolic_range_eV": 0.0, "absorption_of_a_small_sphere_in_water_um2_per_um3": {"400 to 700 nm": 15, "700 to 1350 nm": 4.9}, "mean_interband_ε2_from_800_to_2500_nm": 33}, "structure": {"cell": {"a": 6.736, "c": 5.657}, "sites": [["Zr", "8m", 0.1452, 0.3359, 0], ["Ge", "2a", 0, 0, 0.25], ["Sb", "2c", 0.5, 0.5, 0.25]], "relaxed_in": "r²SCAN", "starting_structure": "a calculated one from the Alexandria database"}, "ground_state": {"method": "r²SCAN", "program": "dft", "energy_above_hull_meV_per_atom": 86, "magnetic_order": "none"}, "notes_on_the_results": {"notes": ["The free electrons' plasma energy is 3.26 eV (1.9 across c and 4.9 along c). The plasmon is given for light polarised along c, where the crystal conducts best. That polarisation's ε₁ first rises through zero at 2.18 eV, but with an ε₂ of 14 that is too damped to count as a plasmon. The lowest zero that is sharp, or has little loss, is the plasmon at 16.90 eV.", "Up to 8 eV, the mean ε₂ of the transitions between bands has a local peak of 12 at 5.8 eV. For light polarised along c, the ε₂ of the transitions between bands is already over 1 at 0.3 eV, the lowest energy that is looked at, so no onset is given. A clear window, in which it stays under 1 just above the plasmon, is looked for only where the plasmon lies under 5 eV.", "At 633 nm, by axis, ε is 4.0 + 23i across c and −1.9 + 15i along c.", "The absorption of a small sphere of it in water has no strong, clear peak between 0.5 and 5 eV, but rises to 44 μm² per μm³ by 5 eV. The sphere's plasmon needs ε₁ near −3.5 and a small ε₂.", "From 0.3 eV, the lowest energy that is looked at, to 2.17 eV, ε₁ is negative for one polarisation and positive for another, and that is the widest of several such stretches. But to count as hyperbolic it has to be larger in size than ε₂ in both, and no such range is 0.05 eV wide. Within that stretch it comes nearest at 1.12 eV, where ε is 12 + 28i across c and −17 + 36i along c."]}, "run_times": {"this_property": ["r²SCAN single point with independent-particle optics (12 atoms, 250 k-points, 193 bands, k·p interpolation between the k-points): 2.8 min on 4 vCPUs (Intel Xeon)."]}}